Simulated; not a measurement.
{"formula": "C13H12N4O2", "space_group": "P2_1/m", "property": "refractive index and optical absorption", "method": {"name": "r²SCAN+rVV10 by independent particles, moved to HSE06's gap, without excitons, local fields, phonons or spin–orbit coupling", "program": "dft", "known_error": "In our tests on three crystals of molecules or rare-gas atoms the refractive index was 6 to 9% too high, partly because their relaxed cells are denser than the measured ones."}, "notes": ["Local fields, which are strong in a molecule or a molecular ion, would lower the index most along its bonds, and can halve the birefringence, though they hardly changed a carbonate's.", "The onsets rest on HSE06's gap, which is too narrow in such crystals, and leave out excitons, which lower a real edge and so take back much of that error, or reverse it. In our two tests, that gap lay 0.3 and 0.4 eV above the measured edge of absorption.", "Coordinates of k are in the reciprocal axes of the conventional cell."], "caution": "The crystal's structure or ground state is in some doubt; see the notes after the results.", "values": {"refractive_index_at_long_wavelengths": 1.88, "electronic_permittivity": 3.55, "refractive_index_at_589_nm": 2.04, "refractive_index_at_589_nm_by_polarisation": {"along b": 1.54, "at 30° from a": 1.97, "at 35° from c": 2.5}, "birefringence_at_long_wavelengths": 0.668, "birefringence_at_589_nm": 0.962, "abbe_number": null, "onset_of_direct_absorption_at_1_per_μm_eV": 2.41, "onset_above_band_gap_eV": 0.0, "onset_of_direct_absorption_at_10_per_μm_eV": 3.06, "direct_absorption_at_589_nm_per_μm": 0, "efficiency_of_an_ideal_solar_cell_0.5_μm_thick_by_direct_absorption_percent": 14.0}, "structure": {"cell": {"a": 7.718, "b": 6.19, "c": 12.203, "beta": 94.91}, "sites": [["C", "2e", 0.0182, 0.25, 0.4872], ["C", "2e", 0.0575, 0.25, 0.6006], ["C", "2e", 0.2434, 0.25, 0.6456], ["C", "2e", 0.4287, 0.25, 0.2587], ["C", "2e", 0.4274, 0.25, 0.9171], ["C", "2e", 0.5893, 0.25, 0.1012], ["C", "2e", 0.5899, 0.25, 0.9853], ["C", "2e", 0.7462, 0.25, 0.1674], ["C", "2e", 0.7305, 0.25, 0.5118], ["C", "2e", 0.7501, 0.25, 0.9394], ["C", "2e", 0.7692, 0.25, 0.6256], ["C", "2e", 0.9025, 0.25, 0.119], ["C", "2e", 0.905, 0.25, 0.005], ["H", "2e", 0.0276, 0.25, 0.9683], ["H", "2e", 0.1225, 0.25, 0.4329], ["H", "2e", 0.1545, 0.25, 0.7979], ["H", "2e", 0.2916, 0.25, 0.2735], ["H", "2e", 0.3076, 0.25, 0.9586], ["H", "2e", 0.5963, 0.25, 0.4779], ["H", "2e", 0.6645, 0.25, 0.6796], ["H", "2e", 0.7488, 0.25, 0.2562], ["H", "2e", 0.7507, 0.25, 0.8508], ["H", "2e", 1.0237, 0.25, 0.171], ["H", "4f", 0.4909, 0.1048, 0.2948], ["O", "2e", 0.3632, 0.25, 0.5856], ["O", "2e", 0.4321, 0.25, 0.1421], ["N", "2e", 0.2642, 0.25, 0.757], ["N", "2e", 0.4245, 0.25, 0.8113], ["N", "2e", 0.8548, 0.25, 0.4423], ["N", "2e", 0.9328, 0.25, 0.6703]], "relaxed_in": "r²SCAN+rVV10", "starting_structure": "a measured one from the Crystallography Open Database"}, "ground_state": {"method": "r²SCAN+rVV10", "program": "dft", "energy_above_hull_meV_per_atom": 278, "magnetic_order": "none"}, "notes_on_the_results": {"notes": ["Every transition is moved up by 0.73 eV, which makes the least direct gap 2.41 eV, as in HSE06. That is also its band gap.", "The transition across r²SCAN+rVV10's least direct gap, at the zone-boundary point k = (0.5, 0, −0.5), is weak: its Kane energy 2|p|²/m is 0.51 eV, as a mean over polarisations. The first transition at that point whose mean Kane energy is 1 eV or more lies 2.30 eV higher.", "Some polarisation reaches 1 per μm at 2.41 eV, and at 3.47 eV all of them do, a spread of 1.06 eV. The first polarisation lies at 30° from c and the last at 28° from a, 87° apart.", "Up to 9 eV, the mean ε₂, smoothed by 0.1 eV, has 7 peaks, of which the lowest in energy and the most prominent are 2.5 at 3.2 eV, 3.6 at 3.6 eV, 3.4 at 5.1 eV and 2.4 at 6.8 eV.", "The mean index rises by 0.1955 from 656 to 486 nm, for an Abbe number of 5.3, which doesn't count, since the crystal absorbs at or near those wavelengths.", "Sunlight (AM1.5G) offers 7.3 mA/cm² above the band gap of 2.41 eV, of which a film 500 nm thick on a mirror, with no reflection at its front, absorbs 7.2. With only the radiative loss of a perfect absorber with that gap, a film's efficiency would be 14.0%.", "The remaining notes are on the crystal's structure and ground state.", "In our tests on crystals of molecules, so narrow a gap in r²SCAN+rVV10 was typically 25 to 40% narrower than HSE06's, which may itself be too narrow."]}, "run_times": {"this_property": ["HSE06 single point with band energies (62 atoms, 18 k-points, bands at 6 k-points): 61 s on 32 vCPUs (Intel Xeon).", "r²SCAN+rVV10 single point with independent-particle optics (62 atoms, 32 k-points, 16-point k-mesh for the optics, 241 bands, k·p interpolation between the k-points): 33 s on 16 vCPUs (AMD EPYC).", "r²SCAN+rVV10 single point with independent-particle optics (62 atoms, 32 k-points, 1 k-point for the optics, 79 empty bands): 23 s on 16 vCPUs (AMD EPYC).", "Together these used 47 vCPU-minutes."]}}